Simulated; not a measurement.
{"formula": "La2GaGe3", "space_group": "Pmm2", "property": "Bader charges", "method": {"name": "r²SCAN, with Bader's analysis of the density", "program": "our DFT code", "known_error": "In our tests on over 100 crystals, our DFT code's and VASP's mean charges of an element differed by 0.01 e in the median, and by about 0.3 e at most, in perchlorates, where our DFT code's match a calculation with all the electrons."}, "notes": ["Sites are numbered by element in the order of the structure's list, and are given only where an element's atoms differ by 0.05 e or more.", "A Bader charge is not an oxidation state: in a salt it's usually smaller, and in an alloy it also counts how the atoms share the space.", "Our own script averages the atoms' charges, and gives any maximum of the density on a bond between two like atoms of a non-metal or metalloid to those atoms.", "Electrons between the atoms, as in an electride, count as an atom's unless the density has a maximum there."], "structure": {"cell": {"a": 4.344, "b": 4.279, "c": 7.69}, "sites": [["La", "1a", 0, 0, 0], ["La", "1b", 0, 0.5, 0.4912], ["Ga", "1c", 0.5, 0, 0.6623], ["Ge", "1c", 0.5, 0, 0.3381], ["Ge", "1d", 0.5, 0.5, 0.163], ["Ge", "1d", 0.5, 0.5, 0.8255]], "relaxed_in": "r²SCAN", "starting_structure": "a calculated one from the Alexandria database"}, "values": {"mean_charges_e": {"La": 1.45, "Ga": -0.42, "Ge": -0.82}, "charges_of_unlike_sites_e": {"Ge1": -0.83, "Ge2": -0.74, "Ge3": -0.91}, "mean_basin_volumes_Å3": {"La": 23.7, "Ga": 21.8, "Ge": 24.6}}, "ground_state": {"method": "r²SCAN", "program": "our DFT code", "energy_above_hull_meV_per_atom": 56, "magnetic_order": "none"}, "run_times": {"this_property": ["Our DFT code, r²SCAN single point with Bader charges (6 atoms, 630 k-points): 45 s on 4 vCPUs (AMD EPYC)."]}}